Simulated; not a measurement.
{"formula": "LaSc4Te6", "space_group": "Cmcm", "property": "electric field gradients and quadrupole couplings", "method": {"name": "r²SCAN+rVV10", "program": "dft", "known_error": "In our tests on 74 crystals, 83 quadrupole couplings of various elements lay typically 10% from the measured ones, and within 25% four times in five, though small ones can be far off."}, "notes": ["The gradients are for atoms at rest. Vzz is the tensor's principal value of largest size. A coupling is the size of eQVzz/h, for the isotope's tabulated quadrupole moment Q (Stone, IAEA, INDC(NDS)-0833, 2021). A site's number counts its element's sites in the structure's order.", "Spin–orbit coupling is left out, which can move the gradients at and beside Te. In our tests it moved some heavy elements' by next to nothing, and Bi's in Bi₂Se₃ by over half.", "At La, Te1, Te2, Te3 and Te4, a coarser mesh of k-points may change the gradient by up to a quarter, or by 0.04 × 10²¹ V/m² where it is small."], "caution": "Some of these results are doubtful; see the notes after them.", "structure": {"cell": {"a": 4.196, "b": 13.658, "c": 21.386}, "sites": [["La", "4c", 0, 0.1542, 0.25], ["Sc", "8f", 0, 0.0931, 0.6226], ["Sc", "8f", 0, 0.3557, 0.5357], ["Te", "4a", 0, 0, 0], ["Te", "4c", 0, 0.8303, 0.25], ["Te", "8f", 0, 0.2663, 0.0898], ["Te", "8f", 0, 0.455, 0.658]], "relaxed_in": "r²SCAN+rVV10", "starting_structure": "a calculated one from the Alexandria database"}, "values": {"sites": {"La": {"Vzz_1e21_V_per_m2": 11.1, "asymmetry": 0.86, "isotope": "139La", "quadrupole_coupling_size_MHz": 55.1, "highest_NQR_line_MHz": 10.9}, "Sc1": {"Vzz_1e21_V_per_m2": -0.41, "asymmetry": 0.36, "Vzz_axis": "at 57° to its shortest bond (to Te)", "isotope": "45Sc", "quadrupole_coupling_size_MHz": 2.19, "highest_NQR_line_MHz": 0.462}, "Sc2": {"Vzz_1e21_V_per_m2": -1.63, "asymmetry": 0.16, "Vzz_axis": "towards a neighbouring Te", "isotope": "45Sc", "quadrupole_coupling_size_MHz": 8.66, "highest_NQR_line_MHz": 1.85}, "Te1": {"Vzz_1e21_V_per_m2": -3.93, "asymmetry": 0.0}, "Te2": {"Vzz_1e21_V_per_m2": -7.19, "asymmetry": 0.45}, "Te3": {"Vzz_1e21_V_per_m2": -1.93, "asymmetry": 0.49}, "Te4": {"Vzz_1e21_V_per_m2": -3.99, "asymmetry": 0.29}}}, "ground_state": {"method": "r²SCAN+rVV10", "program": "dft", "energy_above_hull_meV_per_atom": 38, "magnetic_order": "none"}, "notes_on_the_results": {"notes": ["At Sc1, a coarser mesh of k-points changes the gradient by 6%.", "Where the asymmetry is near 1, Vzz's sign and axis say little."]}, "run_times": {"this_property": ["r²SCAN+rVV10 single point with electric field gradients, 2 runs (22 atoms): 47 s (160 k-points) and 75 s (300 k-points) on 16 vCPUs (Intel Xeon)."]}}